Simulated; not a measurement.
{"formula": "La3Ni3Si2", "space_group": "Pnma", "property": "relaxed structure and formation energy", "method": {"name": "r²SCAN", "program": "dft", "known_error": "On alloys and other crystals with few anions or none in our tests, it missed measured formation enthalpies by 0.05 eV per atom and volumes by 1.5% on average. Its competing phases and elements may have used any of our builds. Put on one zero, their energies agreed within 0.13 meV per atom in nine of ten, but about one magnetic run in fifty ended in another state."}, "notes": ["A learned potential took the relaxation's first steps, and DFT finished it. No distortion of lower symmetry was looked for, except any that an order of spins or orbitals brings, so the crystal may be unstable against one.", "The hull is built from a list of measured and predicted phases of these elements, in the same method. Most of those were relaxed by a learned potential and then loosely by DFT, which in a few left the potential's cell as it was.", "In our tests the cohesive energies of 22 transition metals missed by 0.4 eV per atom on average, and a compound carries its elements' errors in proportion.", "The states at the Fermi level are averaged over about 0.1 eV.", "A label such as La1 counts that element's sites, in the structure's order.", "The formation energy is relative to double hcp La, ferromagnetic fcc Ni and diamond Si.", "Our list of phases has no other structure of this formula, so none was compared."], "values": {"formation_energy_eV_per_atom": -0.661, "energy_above_hull_meV_per_atom": 0, "cohesive_energy_eV_per_atom": 5.05, "band_gap_eV": 0.0, "states_at_fermi_level_per_eV_per_atom": 0.6, "unenhanced_sommerfeld_coefficient_mJ_per_K2_per_mol_of_atoms": 1.42, "density_g_per_cm3": 6.64, "volume_Å3_per_atom": 20.29, "magnetic_order": "none", "dimensions_of_bonding": 3, "is_polar": false, "nearest_neighbours_Å": {"Ni–Si": 2.3, "La–Ni": 2.67}, "neighbours": {"La1": "4 Ni (1 at 2.71, 1 at 2.91 and 2 at 2.92 Å), 4 Si (2 at 3.15 and 2 at 3.21 Å) and 6 La (2 at 3.73, 2 at 3.76 and 2 at 3.94 Å) [1 more Ni at 3.80 Å]", "La2": "7 Ni (1 at 2.67 and 6 at 3.05 to 3.66 Å), 5 Si at 3.11 to 3.46 Å and 7 La at 3.44 to 4.00 Å", "Ni1": "2 Si at 2.56 Å and 6 La at 2.71 to 3.21 Å", "Ni2": "3 Si (1 at 2.30, 1 at 2.32 and 1 at 2.34 Å), 1 Ni at 2.52 Å and 4 La at 2.67 to 3.27 Å", "Si": "4 Ni at 2.30 to 2.56 Å and 7 La at 3.11 to 3.46 Å"}, "shortest_distances_of_other_pairs_Å": {"Si–Si": 3.92}, "lowest_mixture_of_other_formulas": [{"formula": "LaNiSi", "space_group": "P2_13", "share_of_atoms": 0.75, "formation_energy_eV_per_atom": -0.76, "structure_is_from": "Alexandria"}, {"formula": "LaNi", "space_group": "Cmcm", "share_of_atoms": 0.25, "formation_energy_eV_per_atom": -0.264, "structure_is_from": "the Materials Project"}], "energy_above_that_mixture_meV_per_atom": -25}, "structure": {"cell": {"a": 7.502, "b": 13.884, "c": 6.234}, "sites": [["La", "4c", 0.1075, 0.25, 0.1175], ["La", "8d", 0.0249, 0.6063, 0.3623], ["Ni", "4c", 0.2715, 0.25, 0.5408], ["Ni", "8d", 0.1193, 0.0401, 0.11], ["Si", "8d", 0.1787, 0.5845, 0.8682]], "relaxed_in": "r²SCAN", "before_relaxation": {"source": "a calculated one from the Alexandria database", "space_group": "Pnma", "cell": {"a": 7.516, "b": 14.052, "c": 6.206}, "sites": [["La", "4c", 0.1098, 0.25, 0.1245], ["La", "8d", 0.0226, 0.6061, 0.3619], ["Ni", "4c", 0.2727, 0.25, 0.5509], ["Ni", "8d", 0.1232, 0.0407, 0.1069], ["Si", "8d", 0.1756, 0.5861, 0.8675]]}}, "notes_on_the_results": {"notes": ["The relaxed crystal is itself among the listed phases, one from Alexandria.", "No lower state came from starting with parallel or opposed spins."]}, "run_times": {"relaxation_and_ground_state": ["The learned potential PET-OMat, first guess at the structure, which DFT may not use (32 atoms): 10 s on 4 vCPUs (AMD EPYC).", "r²SCAN single point, 14 runs: from 21 s (32 atoms, 60 k-points, light settings) to 8.5 min (64 atoms, 30 k-points, spin-polarised, light settings) on 16 vCPUs, summing to 22 min.", "r²SCAN relaxation (32 atoms, 64 k-points, 7 steps): 79 s on 16 vCPUs (Intel Xeon).", "r²SCAN single point with band energies (32 atoms, 80 k-points, bands at 102 k-points): 1.7 min on 16 vCPUs (Intel Xeon).", "Together these used 6.6 vCPU-hours."]}}